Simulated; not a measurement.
{"formula": "Y2Rh3IrP4", "space_group": "P-4m2", "property": "relaxed structure and formation energy", "method": {"name": "r²SCAN", "program": "dft", "known_error": "On compounds other than oxides and halides in our tests, it missed measured formation enthalpies by 0.06 eV per atom and volumes by 1.6% on average. Its competing phases and elements may have used any of our builds. Put on one zero, their energies agreed within 0.13 meV per atom in nine of ten, but about one magnetic run in fifty ended in another state."}, "notes": ["A learned potential took the relaxation's first steps, and DFT finished it. No distortion of lower symmetry was looked for, except any that an order of spins or orbitals brings, so the crystal may be unstable against one.", "The values with spin–orbit coupling rest on a further run, with no atom moved. All the others leave it out.", "The hull is built from a list of measured and predicted phases of these elements, in the same method. Most of those were relaxed by a learned potential and then loosely by DFT, which in a few left the potential's cell as it was.", "In our tests the cohesive energies of 22 transition metals missed by 0.4 eV per atom on average, and a compound carries its elements' errors in proportion.", "The states at the Fermi level are averaged over about 0.1 eV.", "A label such as Rh1 counts that element's sites, in the structure's order.", "Our list of phases has no other structure of this formula, so none was compared."], "structure": {"cell": {"a": 4.091, "c": 9.488}, "sites": [["Y", "2g", 0, 0.5, 0.2585], ["Rh", "1a", 0, 0, 0], ["Rh", "2g", 0, 0.5, 0.6142], ["Ir", "1b", 0.5, 0.5, 0], ["P", "1c", 0.5, 0.5, 0.5], ["P", "1d", 0, 0, 0.5], ["P", "2g", 0, 0.5, 0.8594]], "relaxed_in": "r²SCAN", "before_relaxation": {"source": "a calculated one from the Alexandria database", "space_group": "P-4m2", "cell": {"a": 4.11, "c": 9.559}, "sites": [["Y", "2g", 0, 0.5, 0.2577], ["Rh", "1a", 0, 0, 0], ["Rh", "2g", 0, 0.5, 0.6159], ["Ir", "1b", 0.5, 0.5, 0], ["P", "1c", 0.5, 0.5, 0.5], ["P", "1d", 0, 0, 0.5], ["P", "2g", 0, 0.5, 0.8595]]}}, "values": {"formation_energy_eV_per_atom": -1.158, "energy_above_hull_meV_per_atom": 74, "cohesive_energy_eV_per_atom": 5.68, "band_gap_eV": 0.0, "states_at_fermi_level_per_eV_per_atom": 0.38, "unenhanced_sommerfeld_coefficient_mJ_per_K2_per_mol_of_atoms": 0.9, "density_g_per_cm3": 8.39, "volume_Å3_per_atom": 15.88, "magnetic_order": "none", "formation_energy_with_spin_orbit_eV_per_atom": -1.153, "band_gap_with_spin_orbit_eV": 0.0, "states_at_fermi_level_with_spin_orbit_per_eV_per_atom": 0.38, "dimensions_of_bonding": 3, "is_polar": false, "nearest_neighbours_Å": {"Rh–P": 2.31, "Ir–P": 2.44, "Y–P": 3.07}, "neighbours": {"Y": "8 P (4 at 3.07 and 4 at 3.10 Å), 7 Rh (4 at 3.13, 2 at 3.19 and 1 at 3.38 Å) and 2 Ir at 3.19 Å [1 more P at 3.79 Å]", "Rh1": "4 P at 2.44 Å, 4 Ir at 2.89 Å and 4 Y at 3.19 Å [RhP₄ tetrahedron, angles 107 to 114°]", "Rh2": "5 P (4 at 2.31 and 1 at 2.33 Å) and 5 Y (4 at 3.13 and 1 at 3.38 Å) [distorted RhP₅ square pyramid]", "Ir": "4 P at 2.44 Å, 4 Rh at 2.89 Å and 4 Y at 3.19 Å [IrP₄ tetrahedron, angles 107 to 114°]", "P1 and P2": "4 Rh at 2.31 Å and 4 Y at 3.07 Å", "P3": "3 Rh (1 at 2.33 and 2 at 2.44 Å), 2 Ir at 2.44 Å and 4 Y at 3.10 Å"}, "shortest_distances_of_other_pairs_Å": {"Rh–Rh": 3.61}, "lowest_mixture_of_other_formulas": [{"formula": "Y6Rh20P13", "space_group": "P-3", "share_of_atoms": 0.585, "formation_energy_eV_per_atom": -1.153, "structure_is_by_analogy": true}, {"formula": "YP", "space_group": "Fm-3m", "share_of_atoms": 0.155, "formation_energy_eV_per_atom": -1.872, "structure_is_from": "the Materials Project"}, {"formula": "Y4Ir8P7", "space_group": "P2_1/m", "share_of_atoms": 0.153, "formation_energy_eV_per_atom": -1.161, "structure_is_by_analogy": true}, {"formula": "IrP2", "space_group": "P2_1/c", "share_of_atoms": 0.106, "formation_energy_eV_per_atom": -0.829, "structure_is_from": "the Materials Project"}], "energy_above_that_mixture_meV_per_atom": 74}, "notes_on_the_results": {"notes": ["Through its 8 P, Y shares faces with 4 Y and 5 Rh, edges with 4 Y, 2 Rh and 2 Ir, and corners with 4 Y, 8 Rh and 4 Ir. Through its 4 P, Rh1 shares edges with 4 Y and 4 Ir, and corners with 8 Y and 8 Rh (Rh–P–Rh 114 to 123°). Through its 5 P, Rh2 shares faces with 5 Y, edges with 4 Rh, and corners with 4 Y, 6 Rh (Rh–P–Rh 123 to 124°) and 2 Ir. Through its 4 P, Ir shares edges with 4 Y and 4 Rh, and corners with 8 Y, 4 Rh and 4 Ir (Ir–P–Ir 114°).", "The formation energy is relative to hcp Y (ferromagnetic in r²SCAN, unlike the real metal; the moments lower that metal by about 40 meV per Y atom), fcc Rh, fcc Ir and black P (measured enthalpies usually start from red P or else from white P, which lies higher).", "No lower state came from starting with parallel or opposed spins."]}, "run_times": {"relaxation_and_ground_state": ["The learned potential PET-MAD, first guess at the structure, which DFT may not use (10 atoms): 17 s on 4 vCPUs (AMD EPYC).", "r²SCAN single point, 10 runs: from 9 s (10 atoms, 256 k-points, light settings) to 41 s (20 atoms, 98 k-points, spin-polarised, light settings) on 4 vCPUs (AMD EPYC), summing to 3.4 min.", "r²SCAN single point (20 atoms, 128 k-points, spin-polarised, light settings): 20 s on 16 vCPUs (AMD EPYC).", "r²SCAN relaxation (10 atoms, 256 k-points, 5 steps): 10 s on 16 vCPUs (AMD EPYC).", "r²SCAN single point with band energies (10 atoms, 294 k-points, bands at 148 k-points): 13 s on 16 vCPUs (AMD EPYC).", "r²SCAN single point with density of states (10 atoms, 147 k-points, 1,176-point k-mesh for the density of states): 17 s on 4 vCPUs (AMD EPYC).", "r²SCAN+SOC single point with density of states (10 atoms, 147 k-points, 1,176-point k-mesh for the density of states): 28 s on 16 vCPUs (AMD EPYC).", "Together these used 35 vCPU-minutes."]}}